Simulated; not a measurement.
{"formula": "Ni2BiS", "space_group": "I-42d", "property": "orbital make-up of the electronic states", "method": {"name": "r²SCAN, with Löwdin's projections of the states", "program": "our DFT code", "known_error": "In our tests on 61 crystals, our DFT code and VASP agreed within 0.05 eV on a centre and 1 point on a share nine times in ten, but another choice of orbitals often changes a share by 10 to 60% of itself, and typically moves a centre by 0.1 eV, or by 0.3 for an early metal's d and 0.7 for a metal's p."}, "notes": ["Our DFT code projects the states on free atoms' orbitals, made orthogonal by Löwdin's method, and our own script averages over energy, so counts and shares are approximate.", "A shell's centre is the mean energy of the middle 80% of its filled states, over all its element's atoms, and its marks are the means around their 10% and 90% points. Its count includes its share of the bonds, so a formally empty shell has one too.", "Energies are from the Fermi level, and states are counted down to −12 eV, or −17 for Bi 6s, Bi 6p and S 3p. A shell may have gaps between its marks, so its centre is a mean and needn't be a level. Weight in a distant band can pull a mark far out, and the centre too.", "Densities of states are of both spins, and are converged to about 5%, except beside narrow peaks and in dips. Those at the Fermi level are averaged over about 0.1 eV, so beside a steep edge they take in its tail.", "The rest of the states lies in shells that aren't named, such as most elements' outer s, or in no orbital, as between the atoms. Most metals' empty p shells aren't projected on, so their neighbours' counts and shares take in part of that weight.", "These states are calculated without spin–orbit coupling, which would split Bi 6p."], "structure": {"cell": {"a": 4.654, "c": 13.309}, "sites": [["Ni", "8d", 0.3855, 0.25, 0.125], ["Bi", "4a", 0, 0, 0], ["S", "4b", 0, 0, 0.5]], "relaxed_in": "r²SCAN", "starting_structure": "a calculated one from the Alexandria database"}, "values": {"filled_shells": {"Ni 3d": {"electrons_per_atom": 8.9, "centre_eV": -2.11, "lower_mark_eV": -4.0, "upper_mark_eV": -1.0}, "Bi 6s": {"electrons_per_atom": 1.9, "centre_eV": -11.22, "lower_mark_eV": -11.7, "upper_mark_eV": -6.9}, "Bi 6p": {"electrons_per_atom": 3.2, "centre_eV": -3.06, "lower_mark_eV": -6.1, "upper_mark_eV": -0.8}, "S 3p": {"electrons_per_atom": 4.6, "centre_eV": -5.71, "lower_mark_eV": -7.5, "upper_mark_eV": -2.1}}, "states_at_the_fermi_level_per_eV_per_atom": 0.31, "mean_states_per_eV_per_atom_in_ranges_from_the_fermi_level": {"−1.5 to 0 eV": 0.92, "−0.3 to 0 eV": 0.22, "0 to 0.3 eV": 0.38, "0 to 1.5 eV": 0.5}, "shares_at_the_fermi_level_percent": {"Ni 3d": 46, "Bi 6p": 35, "S 3p": 9, "Bi 6s": 1, "the rest": 9}, "states_at_the_fermi_level_per_eV_per_atom_of_its_element": {"Ni 3d": 0.28, "Bi 6s": 0.016, "Bi 6p": 0.43, "S 3p": 0.11}}, "ground_state": {"method": "r²SCAN", "program": "our DFT code", "energy_above_hull_meV_per_atom": 84, "magnetic_order": "none"}, "notes_on_the_results": {"notes": ["Within 1.5 eV of the Fermi level the density of states, per eV and atom and averaged over about 0.1 eV, is highest (1.81) at −1.15 eV. Within 1.5 eV of the Fermi level it is lowest (0.20) at −0.20 eV.", "The remaining notes are on the crystal's structure and ground state.", "Another structure of this formula, one from Alexandria in space group Pmma, lies 40 meV per atom below the crystal."]}, "run_times": {"this_property": ["Our DFT code, r²SCAN single point with density of states (8 atoms, 8×8×8 k-mesh, 15×15×15 k-mesh for the density of states): 18 s on 16 vCPUs (AMD EPYC)."]}}